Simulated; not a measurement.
{"formula": "Ca2TiNi3As4", "space_group": "P-4m2", "property": "electric field gradients and quadrupole couplings", "method": {"name": "r²SCAN", "program": "our DFT code", "known_error": "In our tests on 74 crystals, none a known magnet or with a U, 83 quadrupole couplings lay typically 10% from the measured ones, but small ones can be far off, and in four salts with nearly degenerate d orbitals Fe's Mössbauer splittings were mostly 1.6 to 3 times too large."}, "notes": ["The gradients are for atoms at rest. Vzz is the tensor's principal value of largest size. A coupling is the size of eQVzz/h, for the isotope's tabulated quadrupole moment Q (Stone, IAEA, INDC(NDS)-0833, 2021). A site's number counts its element's sites in the structure's order.", "The gradients are those of the magnetic state, whose order, uneven filling of the orbitals or slight distortion can give a site a gradient or an asymmetry that the structure's symmetry forbids. Where it makes a site's atoms differ, the largest is given. An NQR line leaves out the hyperfine field of that order, which would split it."], "caution": "Some of these results are doubtful; see the notes after them.", "structure": {"cell": {"a": 4.129, "c": 10.014}, "sites": [["Ca", "2g", 0, 0.5, 0.2685], ["Ti", "1a", 0, 0, 0], ["Ni", "1b", 0.5, 0.5, 0], ["Ni", "2g", 0, 0.5, 0.6157], ["As", "1c", 0.5, 0.5, 0.5], ["As", "1d", 0, 0, 0.5], ["As", "2g", 0, 0.5, 0.856]], "relaxed_in": "r²SCAN", "starting_structure": "a calculated one from the Alexandria database"}, "values": {"sites": {"Ca": {"Vzz_1e21_V_per_m2": 0.23, "asymmetry": 0.8, "isotope": "43Ca", "quadrupole_coupling_size_MHz": 0.228, "highest_NQR_line_MHz": 0.045}, "Ti": {"Vzz_1e21_V_per_m2": 0.89, "asymmetry": 0.0, "isotope": "49Ti", "quadrupole_coupling_size_MHz": 5.34, "highest_NQR_line_MHz": 1.14}, "Ni1": {"Vzz_1e21_V_per_m2": 1.3, "asymmetry": 0.0, "isotope": "61Ni", "quadrupole_coupling_size_MHz": 5.1, "highest_NQR_line_MHz": 2.55}, "Ni2": {"Vzz_1e21_V_per_m2": -2.32, "asymmetry": 0.49, "isotope": "61Ni", "quadrupole_coupling_size_MHz": 9.07, "highest_NQR_line_MHz": 4.72}, "As1": {"Vzz_1e21_V_per_m2": -13.3, "asymmetry": 0.0, "Vzz_axis": "along c", "isotope": "75As", "quadrupole_coupling_size_MHz": 99.8, "highest_NQR_line_MHz": 49.9}, "As2": {"Vzz_1e21_V_per_m2": -15.2, "asymmetry": 0.0, "Vzz_axis": "along c", "isotope": "75As", "quadrupole_coupling_size_MHz": 114, "highest_NQR_line_MHz": 57.1}, "As3": {"Vzz_1e21_V_per_m2": 9.14, "asymmetry": 0.89, "Vzz_axis": "at right angles to c", "isotope": "75As", "quadrupole_coupling_size_MHz": 68.7, "highest_NQR_line_MHz": 38.6}}}, "ground_state": {"method": "r²SCAN", "program": "our DFT code", "energy_above_hull_meV_per_atom": 62, "magnetic_order": "ferromagnetic", "kind_of_order_is_decided_in_this_method": false}, "notes_on_the_results": {"notes": ["By Löwdin's projections, As1's p orbital along the axis of Vzz holds 1.41 electrons, and the two across it 1.15 each on average; As2's p orbital along the axis of Vzz holds 1.42 electrons, and the two across it 1.14 each on average; As3's p orbital along the axis of Vzz holds 1.32 electrons, and the two across it 1.37 each on average. These counts move charge from anions to cations, so they compare only between sites with like neighbours, and to about 0.03 electron. In our tests such counts followed large changes of a gradient, but not always those of about 10%.", "The gradient at Ni1 and Ni2 is less sure than the known error says. In our repeats of gradients over 0.3 × 10²¹ V/m² that passed our other checks, our DFT code's and VASP's sizes differed by over a quarter at 17 of 48 sites of Ni and 12 of 44 of Ir, against 4% of all others.", "At Ca, Ti, Ni1 and Ni2, a coarser mesh of k-points may change the gradient by up to a quarter, or by 0.04 × 10²¹ V/m² where it is small.", "Where the asymmetry is near 1, Vzz's sign and axis say little.", "The remaining notes are on the crystal's structure and ground state.", "The magnetic order is undecided, since the lowest states are too close to rank with confidence. DFT often gives a metal weak moments that the real one lacks, so this one's may not be real."]}, "run_times": {"this_property": ["Our DFT code, r²SCAN single point with electric field gradients, 2 runs (10 atoms, spin-polarised): 1.7 min (1,152 k-points) and 2.6 min (2,312 k-points) on 16 vCPUs (AMD EPYC).", "Our DFT code, r²SCAN single point (10 atoms, 576 k-points, spin-polarised): 68 s on 16 vCPUs (AMD EPYC).", "Together these used 87 vCPU-minutes."]}}